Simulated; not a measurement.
{"formula": "Ag3CuS2", "space_group": "I4_1/amd", "property": "an insulator's quasiparticle gap, as photoemission measures it", "method": {"name": "a repeat of G₀W₀, starting from the crystal as relaxed in r²SCAN", "program": "VASP 6.6.1", "settings": {"start": "r²SCAN"}, "as_run": ["G₀W₀ was repeated only on a coarser k-mesh and with the smaller bases, with no estimate of the repeat's own error. The corrections for finer meshes and for the largest basis are our DFT code's in both results, and are unchecked."], "by_quantity": ["band gap, least direct gap: G₀W₀ from r²SCAN"], "the_first_calculation_in_general": "One step of many-body perturbation theory corrects a starting functional's band edges for screened exchange and correlation. Excitons, phonons and spin–orbit coupling, which usually lower absorption edges, are left out. Started from r²SCAN it averaged 0.1 eV above 24 simple solids' measured gaps, and started from HSE06 0.3, scattering by 0.2. From r²SCAN, shallow filled d levels left gaps too narrow, by 1.4 eV in CuCl and 0.5 in ZnO, probably partly because our basis is incomplete. Our DFT code calculates the quasiparticle levels. Our own scripts extrapolate them in plane waves and k-points, interpolate the corrections onto the crystal's denser bands, and for heavy atoms may estimate spin–orbit coupling from its effect in r²SCAN."}, "notes": ["VASP repeated G₀W₀ from r²SCAN on the ground state's structure, with its own PAW files, on 1 k-point. VASP also repeated the runs that extrapolate the basis, up to a cutoff of 165 eV in the screening, on a coarse mesh. The corrections for finer meshes and higher cutoffs are our DFT code's."], "caution": "Some of these results are doubtful; see the notes after them.", "structure": {"origin_choice": 2, "cell": {"a": 8.537, "c": 12.064}, "sites": [["Ag", "8c", 0, 0, 0], ["Ag", "16g", 0.3153, 0.5653, 0.875], ["Cu", "8e", 0, 0.25, 0.2245], ["S", "16h", 0, -0.0023, 0.2131]], "relaxed_in": "r²SCAN", "starting_structure": "a measured one from the Crystallography Open Database"}, "values": {"band_gap_by_G₀W₀_from_r²SCAN_in_eV": 0.96, "least_direct_gap_by_G₀W₀_from_r²SCAN_in_eV": 0.96, "excess_of_the_least_direct_gap_over_the_band_gap_by_G₀W₀_from_r²SCAN_in_eV": 0}, "notes_on_the_results": {"notes": ["Band gap by G₀W₀: 0.96 eV with VASP's runs in place of those of our DFT code, against 0.92 from our DFT code alone.", "G₀W₀ was repeated only on a coarser k-mesh and with the smaller bases, with no estimate of the repeat's own error. The corrections for finer meshes and for the largest basis are our DFT code's in both results, and are unchecked."]}, "run_times": {"this_calculation": ["VASP, G₀W₀@r²SCAN quasiparticle energies with their ground state, 2 runs (24 atoms, 1 k-point): 7.0 min (1,168 bands, 100 eV screening cutoff) and 7.4 min (1,248 bands, 105 eV screening cutoff) on 16 vCPUs (Intel Xeon).", "VASP, G₀W₀@r²SCAN quasiparticle energies with their ground state (24 atoms, 1 k-point, 2,280 bands, 165 eV screening cutoff): 12 min on 60 vCPUs (Intel Xeon).", "Together these used 16 vCPU-hours."]}}